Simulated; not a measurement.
{"formula": "Sr4GaTaO8", "space_group": "Cmmm", "property": "Seebeck coefficient against doping and temperature", "of": {"carriers": "electrons"}, "method": {"name": "Boltzmann equation at a constant relaxation time, on HSE06's bands with spin–orbit coupling, as our own script fitted them to its levels and r²SCAN's", "program": "The DFT code and BoltzTraP2 26.3.1", "known_error": "In our only tests with gaps over 1 eV in r²SCAN, on three oxides and TiCoSb, whose gaps reach 2.2 eV, it fell short of all 14 measured coefficients, typically by a third."}, "notes": ["BoltzTraP2 interpolated the bands from 185 k-points that symmetry leaves distinct, and misses further points near the edges by about 1 meV.", "Each mass is that of one parabolic band with as many electrons and the same conductivity or Seebeck coefficient.", "The values without an axis are for grains of all orientations side by side.", "While one sign of carrier conducts, the coefficient depends on how the relaxation time changes with energy, and not on its length. The second set of values has scattering in proportion to the density of states, which in doped crystals missed measurements by more, nearly always falling short, and sometimes had the wrong sign.", "Doping only moves the Fermi level in the static crystal's bands, which is crude at 10²¹ per cm³. Phonon drag and polarons are left out, and whether the crystal can be so doped or so heated isn't calculated.", "The remaining notes are on the crystal's structure and ground state.", "In a wide-gap oxide of Ti, V, Nb, Ta, Mo or W, the gap in r²SCAN is typically 0 to 15% below the measured edge of absorption, by our tests."], "caution": "Some of these results are doubtful; see the notes after them.", "values": {"net_doping_per_cm3": [1e+18, 1e+19, 1e+20, 1e+21], "seebeck_coefficient_microvolt_per_K": {"300 K": [-539, -343, -160, -62], "600 K": [-646, -449, -258, -113], "900 K": [-716, -518, -323, -152]}, "seebeck_coefficient_with_scattering_by_density_of_states_microvolt_per_K": {"300 K": [-487, -291, -111, 7], "600 K": [-570, -373, -180, -23], "900 K": [-629, -431, -235, -62]}, "seebeck_coefficient_by_axis_microvolt_per_K": {"a": {"300 K": [-536, -339, -157, -68], "600 K": [-648, -450, -261, -118], "900 K": [-719, -521, -327, -156]}, "b": {"300 K": [-540, -344, -161, -58], "600 K": [-644, -446, -255, -102], "900 K": [-705, -507, -312, -136]}, "c": {"300 K": [-545, -348, -160, -71], "600 K": [-657, -459, -270, -157], "900 K": [-756, -558, -366, -209]}}, "conductivity_over_relaxation_time_1e18_per_ohm_m_s": {"300 K": [0.024, 0.24, 2.3, 17], "600 K": [0.02, 0.2, 2.0, 15], "900 K": [0.016, 0.16, 1.5, 13]}, "conductivity_over_relaxation_time_by_axis_1e18_per_ohm_m_s": {"a": {"300 K": [0.023, 0.23, 2.2, 17], "600 K": [0.019, 0.19, 1.9, 15], "900 K": [0.015, 0.15, 1.5, 12]}, "b": {"300 K": [0.042, 0.42, 4.1, 30], "600 K": [0.036, 0.35, 3.4, 25], "900 K": [0.027, 0.27, 2.6, 20]}, "c": {"300 K": [0.0072, 0.072, 0.72, 4.3], "600 K": [0.0062, 0.062, 0.6, 4.9], "900 K": [0.0055, 0.055, 0.54, 4.9]}}, "fermi_level_above_the_conduction_band_bottom_eV": {"300 K": [-0.1, -0.04, 0.04, 0.19], "600 K": [-0.26, -0.14, -0.01, 0.17], "900 K": [-0.45, -0.27, -0.09, 0.12]}, "conductivity_mass_in_electron_masses": {"300 K": [1.2, 1.2, 1.2, 1.7], "600 K": [1.4, 1.4, 1.4, 1.9], "900 K": [1.8, 1.8, 1.8, 2.2]}, "seebeck_mass_in_electron_masses": {"300 K": [1.4, 1.4, 1.4, 2.1], "600 K": [1.6, 1.6, 1.7, 2.1], "900 K": [1.9, 1.9, 1.9, 2.1]}, "highest_power_factor_over_relaxation_time_1e10_W_per_m_K2_s": {"300 K": 6.6, "600 K": 19, "900 K": 29}, "doping_at_that_power_factor_per_cm3": {"300 K": 1e+21, "600 K": 8e+20, "900 K": 9e+20}, "seebeck_coefficient_at_that_power_factor_microvolt_per_K": {"300 K": -62, "600 K": -126, "900 K": -159}, "with_a_coefficient_of_at_least_100_microvolt_per_K": {"highest_power_factor_over_relaxation_time_1e10_W_per_m_K2_s": {"300 K": 6.1}, "doping_at_that_power_factor_per_cm3": {"300 K": 2e+20}, "seebeck_coefficient_at_that_power_factor_microvolt_per_K": {"300 K": -127}}, "gap_of_these_bands_eV": 5.15}, "structure": {"cell": {"a": 5.564, "b": 12.619, "c": 5.555}, "sites": [["Sr", "4i", 0, 0.3515, 0], ["Sr", "4j", 0, 0.1446, 0.5], ["Ga", "2a", 0, 0, 0], ["Ta", "2c", 0.5, 0, 0.5], ["O", "4i", 0, 0.1589, 0], ["O", "4j", 0, 0.34, 0.5], ["O", "8o", 0.2508, 0, 0.2518]], "relaxed_in": "r²SCAN", "starting_structure": "a guess, made by putting other elements into another crystal's structure, and relaxing or resizing it with learned potentials"}, "ground_state": {"method": "r²SCAN", "program": "dft", "energy_above_hull_meV_per_atom": 0, "magnetic_order": "none"}, "notes_on_the_results": {"notes": ["The bands are r²SCAN's, corrected by a fit to HSE06's own levels at 38 k-points. Near the edges the fit misses a point that is left out of it by about 3 meV, on average.", "The bands have a gap of 5.15 eV, against a gap of 4.10 eV in r²SCAN with spin–orbit coupling.", "Within 0.3 eV of their bottom, the conduction bands have minima at the zone-boundary point k = (0, 0, 0.5) (one valley), at Γ (one valley, 0.15 eV higher) and at a point near k = (0.17, 0, 0) (2 valleys, 0.28 eV higher). Here k is in the reciprocal axes of the conventional cell. Valleys with a barrier of under 15 meV between them count as one.", "The highest power factor is sought among the dopings of 10¹⁷ to 10²¹ per cm³ that give the coefficient the carriers' own sign, and leave the Fermi level within 0.5 eV of the gap. At 300 K it is still rising at one of those limits. At 300 K its coefficient is under 100 μV/K in size, so the carriers' own conduction of heat would leave a poor thermoelectric."]}, "run_times": {"this_property": ["r²SCAN+SOC single point with band energies, 7 runs (14 atoms, 48 k-points): from 8 s (bands at 4 k-points) to 37 s (bands at 75 k-points) on 16 vCPUs, summing to 2.0 min.", "Gaussian-process model of a hybrid's correction to the bands, 3 runs: 2 s each on 4 vCPUs (AMD EPYC), summing to 6 s.", "HSE06+SOC single point with band energies, 2 runs (14 atoms, 3×3×3 k-mesh, light settings): 61 s (bands at 12 k-points) and 75 s (bands at 18 k-points) on 16 vCPUs (AMD EPYC).", "BoltzTraP2, band interpolation and Boltzmann transport (14 atoms, 14 bands, 185 irreducible k-points): 5 s on 4 vCPUs (AMD EPYC).", "BoltzTraP2, band interpolation and search for valleys (14 atoms, 14 bands, 185 irreducible k-points): 2 s on 4 vCPUs (AMD EPYC).", "Together these used 70 vCPU-minutes."]}}